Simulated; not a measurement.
{"formula": "GaAl7N8", "space_group": "Cm", "property": "a dopant's or impurity's charge states, levels and formation energy", "of": {"defect": "interstitial Ag"}, "series": ["Guests between the atoms in GaAl7N8 (Cm)", "Ag between the atoms in different crystals"], "results": {"r²SCAN": {"method": {"name": "r²SCAN supercell at one k-point, searched from several starting structures in PBEsol, corrected for its size, and set against HSE06's band edges, with the energies of the states that are stable or nearly so from a larger supercell of 128 atoms", "program": "VASP 6.6.1 for the supercells and the alignment of the band edges, and our DFT code for the host's permittivities, gap in HSE06 and competing phases, with our own scripts for the search, the relaxations and the size correction", "known_error": "As it's run here, against 10 measured levels of interstitials (all in Si or Ge), this method was 0.08 eV off on average, or 7% of the gap (18% at worst), where guessing mid-gap is 27% off. Any that it didn't find in the gap (2) count as at its edge. That passed our mark. As it's run here, against 33 measured levels of 4d and 5d metals on a site (21 in Si or Ge), this method was 0.18 eV off on average, or 14% of the gap (35% at worst), and mostly too high, where guessing mid-gap is 26% off. Any that it didn't find in the gap (5) count as at its edge. That passed our mark. The tests of the method as it's run here weren't blind: the calculation, and our rules for which values count, were refined after results on those cases had been seen, though nothing was fitted to them. Formation energies were checked only for 8 interstitial 3d metals in Si, and were 0.43 eV (16%) from measured ones on average, and mostly too low.", "formation_energies": "They are VASP's, all lowered by 0.01 eV, which is our DFT code's difference from it on single points at a charge of +1, each with its own elements. That is because VASP's PAW files here are lighter."}, "values": {"host_band_gap_in_HSE06_eV": 5.23, "stable_charges": [2, 1, -1], "transition_levels": [{"charges": "+2/+1", "above_valence_band_eV": 0.66, "below_conduction_band_eV": 4.57}, {"charges": "+1/-1", "above_valence_band_eV": 4.41, "below_conduction_band_eV": 0.82}], "formation_energy_with_fermi_level_at_valence_band_top_eV": {"+3": 4.52, "+2": 4.37, "+1": 5.03, "-1": 13.86, "-2": 19.53, "-3": 25.12}, "formation_energy_with_fermi_level_in_mid_gap_eV": 7.65, "growth_for_these_energies": {"favours_the_defect": "most", "chemical_potentials_from_elements_at_0_K_eV": {"Ag": 0.0}, "in_equilibrium_with": ["elemental Ag"]}, "unpaired_electrons": {"+2": 1, "+1": 0, "-1": 0}, "capture_of_a_carrier": {"charge_before": 2, "captures": "electron", "zero_phonon_line_eV": 4.57, "relaxation_energy_eV": 0.53, "mean_phonon_energy_meV": 69, "huang_rhys_factor": 7.7, "classical_barrier_to_nonradiative_capture_eV": 7.66, "emission_peak_if_radiative_eV": 4.03, "emission_width_at_300_K_eV": 0.48}}, "bader_charges": {"method": "Bader's partition of r²SCAN's density in our DFT code, on VASP's structures and spins, in units of e. They are usually much smaller than formal charges.", "by_the_cell's_charge": {"+2": {"guest": 0.27, "nearest_neighbours": [{"element": "Al", "count": 3, "mean_charge": 2.5, "in_the_perfect_crystal": 2.5}, {"element": "N", "count": 5, "mean_charge": -2.19, "in_the_perfect_crystal": -2.42}]}, "+1": {"guest": 0.12, "nearest_neighbours": [{"element": "Al", "count": 3, "mean_charge": 2.49, "in_the_perfect_crystal": 2.5}, {"element": "N", "count": 3, "mean_charge": -2.16, "in_the_perfect_crystal": -2.36}]}, "−1": {"guest": 0.1, "nearest_neighbours": [{"element": "Ga", "count": 1, "mean_charge": 0.36, "in_the_perfect_crystal": 1.65}, {"element": "N", "count": 2, "mean_charge": -2.16, "in_the_perfect_crystal": -2.29}]}}}, "second_code": {"method": "Our DFT code repeated the stable states in r²SCAN as single points on VASP's structures and spins, with its own PAW files and its own energies of the elements. It then searched each for a lower electronic state, with the spin free and the atoms held. The structures, the band edges, any change in a larger supercell and any hydrogen-like estimate are taken from the first calculation, so those aren't checked.", "levels_above_valence_band": {"(+2/+1)": {"VASP_eV": 0.66, "dft_eV": 0.67, "difference_as_percent_of_the_gap": 0.0}, "(+1/−1)": {"VASP_eV": 4.41, "dft_eV": 4.4, "difference_as_percent_of_the_gap": -0.2}}, "formation_energy_from_the_elements_in_mid_gap": {"VASP_eV": 7.66, "dft_eV": 7.65, "difference_as_percent": -0.2}, "search_by_charge": {"+2": "It found no state more than 0.05 eV lower.", "+1": "It found no state more than 0.05 eV lower.", "−1": "It found no state more than 0.05 eV lower."}}, "g0w0": {"method": "Our DFT code ran G₀W₀ from r²SCAN, without spin–orbit coupling, on the host's own cell, with a k-mesh of 3×3×3, and on the defect's closed shells, with the supercell's 64 sites and one k-point. A closed shell's quasiparticle gives the level with the atoms held, and our own code corrects that for the cell's size, taking its charge as a point. VASP's energy of the relaxation that follows is added where an electron leaves, and subtracted where one arrives. A level that takes several electrons at once is the mean of its steps. These levels weren't converged in the cell's size or checked against measurements, and a d or f level can depend strongly on the functional from which G₀W₀ starts.", "host's_gap_eV": 5.96, "levels": {"(+2/+1)": {"r²SCAN's_level_as_percent_of_HSE06's_gap": 13, "G₀W₀'s_level_above_its_valence_band_eV": 0.53, "as_percent_of_its_gap": 9, "steps": [{"from_charge": 1, "to_charge": 2, "G₀W₀'s_level_with_the_atoms_held_eV": -0.2, "r²SCAN's_relaxation_energy_in_the_first_supercell_eV": 0.46, "change_in_a_larger_supercell_eV": 0.27}]}, "(+1/−1)": {"r²SCAN's_level_as_percent_of_HSE06's_gap": 84, "G₀W₀'s_level_above_its_valence_band_eV": 4.71, "as_percent_of_its_gap": 79, "steps": [{"from_charge": 1, "to_charge": 0, "G₀W₀'s_level_with_the_atoms_held_eV": 5.85, "r²SCAN's_relaxation_energy_in_the_first_supercell_eV": 0.69, "change_in_a_larger_supercell_eV": 0.11}, {"from_charge": -1, "to_charge": 0, "G₀W₀'s_level_with_the_atoms_held_eV": 3.5, "r²SCAN's_relaxation_energy_in_the_first_supercell_eV": 0.95, "change_in_a_larger_supercell_eV": -0.3}]}}}}, "HSE06": {"method": {"name": "HSE06 supercell at one k-point, with the atoms relaxed from where r²SCAN left them after a search in PBEsol, and corrected for its size, with r²SCAN's changes of energy in a larger supercell of 128 atoms", "program": "Our DFT code, after the semilocal runs in VASP 6.6.1, with our own scripts for the search, the relaxations and the size correction", "known_error": "As it's run here, against 9 measured levels of interstitials (all in Si or Ge), this method was 0.13 eV off on average, or 12% of the gap (28% at worst), where guessing mid-gap is 26% off. Any that it didn't find in the gap (2) count as at its edge. That missed our pass mark, since it lacked over a fifth of the levels. It gave no value for 1 more. As it's run here, against 33 measured levels of 4d and 5d metals on a site (21 in Si or Ge), this method was 0.12 eV off on average, or 10% of the gap (32% at worst), and mostly too high, where guessing mid-gap is 26% off. Any that it didn't find in the gap (6) count as at its edge. That passed our mark. The tests of the method as it's run here weren't blind: the calculation, and our rules for which values count, were refined after results on those cases had been seen, though nothing was fitted to them."}, "values": {"host_band_gap_eV": 5.23, "stable_charges": [2, 1, -1], "transition_levels": [{"charges": "+2/+1", "above_valence_band_eV": 0.42, "below_conduction_band_eV": 4.81}, {"charges": "+1/-1", "above_valence_band_eV": 4.44, "below_conduction_band_eV": 0.79}], "capture_of_a_carrier": {"charge_before": 2, "captures": "electron", "zero_phonon_line_eV": 4.81, "relaxation_energy_eV": 0.63, "mean_phonon_energy_meV": 72, "huang_rhys_factor": 8.8, "classical_barrier_to_nonradiative_capture_eV": 6.97, "emission_peak_if_radiative_eV": 4.18, "emission_width_at_300_K_eV": 0.53}}}, "DD-RSH-CAM": {"method": {"name": "DD-RSH-CAM supercell at one k-point, with the atoms relaxed from where r²SCAN left them after a search in PBEsol, and corrected for its size, with r²SCAN's changes of energy in a larger supercell of 128 atoms", "program": "Our DFT code, after the semilocal runs in VASP 6.6.1, with our own scripts for the search, the relaxations and the size correction", "known_error": "As it's run here, against 9 measured levels of interstitials (all in Si or Ge), this method was 0.23 eV off on average, or 20% of the gap (54% at worst), and mostly too high, where guessing mid-gap is 26% off. Any that it didn't find in the gap (2) count as at its edge. That missed our pass mark, since it lacked over a fifth of the levels. It gave no value for 1 more. As it's run here, against 31 measured levels of 4d and 5d metals on a site (21 in Si or Ge), this method was 0.17 eV off on average, or 13% of the gap (32% at worst), and mostly too high, where guessing mid-gap is 25% off. Any that it didn't find in the gap (6) count as at its edge. That passed our mark. It gave no value for 2 more. The tests of the method as it's run here weren't blind: the calculation, and our rules for which values count, were refined after results on those cases had been seen, though nothing was fitted to them."}, "values": {"host_band_gap_eV": 5.99, "stable_charges": [2, 1, -1], "transition_levels": [{"charges": "+2/+1", "above_valence_band_eV": 0.95, "below_conduction_band_eV": 5.03}, {"charges": "+1/-1", "above_valence_band_eV": 5.19, "below_conduction_band_eV": 0.79}]}}}, "agreement": "The functionals r²SCAN, HSE06 and DD-RSH-CAM agree that this defect can turn positive (a donor level) or negative (an acceptor level), and that it is stable at a charge of +2, +1 and −1. A level counts here however deep it is, and needn't dope the crystal. Of the levels that can be compared, (+2/+1) differs most: r²SCAN, HSE06 and DD-RSH-CAM put it 13%, 8% and 16% of the way up their gaps, and differ by 8% of the gap. These results aren't independent: the hybrids start from r²SCAN's structures and spins, or from each other's, and try no other charge, and r²SCAN takes HSE06's band edges.", "formation_energy_from_the_elements_in_mid_gap": {"about": "The guest comes from its element at 0 K, and any atom that it replaces returns to its own, so no compound limits their chemical potentials. The Fermi level is in the middle of HSE06's gap, and each method has its own lowest charge there. The elements have r²SCAN's structures and magnetic orders in each method, but for weak moments and moves worth under 0.05 eV, and any change that r²SCAN found in a larger supercell is added in each. Unless it's noted otherwise, the r²SCAN and rev-vdW-DF2 values are VASP's, shifted by our DFT code's difference from it on single points in r²SCAN. The HSE06 value comes from the same code and supercells as its levels, with no dispersion forces. The rev-vdW-DF2 value comes from single points in VASP on r²SCAN's structures and spins, at each charge within 0.5 eV of the lowest in r²SCAN. HSE06's and rev-vdW-DF2's formation energies haven't been checked against measurements.", "r²SCAN": {"program": "VASP, shifted towards our DFT code", "charge": 1, "energy_eV": 7.65}, "HSE06": {"program": "our DFT code", "charge": 1, "energy_eV": 7.57, "by_charge_with_fermi_level_at_valence_band_top_eV": {"+2": 4.54, "+1": 4.95, "−1": 13.84}}, "rev-vdW-DF2": {"program": "VASP, shifted towards our DFT code", "charge": 1, "energy_eV": 7.64}, "agreement": {"on_the_sign": "they agree", "spread_eV": 0.08, "spread_as_percent_of_the_mean_size": 1}}, "explaining_quantities": {"about": "These are for the first supercell, and the charges that came out stable, except those whose energy is only an estimate. Each functional relaxes from the last one's structure, and stops once it's predicted to gain under 8 meV more (16 in r²SCAN, after its first step), so distances may be a few hundredths of an Å off its own minimum, or still the last one's. One k-point can split bonds that should be equal, by as much as 6% for a soft centre in a narrow gap, and so a splitting of that size doesn't show a real distortion. A guest's move off its site may be false too. Orbitals are Kohn–Sham ones at the supercell's one k-point, which misses the band edges, and count from that functional's own valence-band top with no correction for the cell's charge, so they aren't transition levels. The nearest atoms needn't all be bonded.", "host_band_edges_on_r²SCAN's_structure_with_the_mean_potentials_aligned": {"r²SCAN": {"valence_band_top_eV": 0.0, "conduction_band_bottom_eV": 4.48}, "HSE06": {"valence_band_top_eV": -0.63, "conduction_band_bottom_eV": 4.59}}, "host_static_permittivity_in_r²SCAN_principal_values": [8.0, 8.0, 9.3], "r²SCAN": {"moments_and_shares": "within VASP's atomic spheres", "by_charge": {"+2": {"nearest_atoms_Å": {"N": [2.05, 2.29, 2.29, 2.44, 2.44], "Al": [2.28, 2.5, 2.5, 2.51, 2.51]}, "largest_move_of_a_host_atom_Å": 1.04, "the_cell's_moment_μB": 1, "moment_on_the_guest_μB": 0.15, "highest_filled_orbital": {"eV": 0.08, "percent_on_the_guest": 28}, "lowest_empty_orbital": {"eV": 0.57, "percent_on_the_guest": 25}}, "+1": {"nearest_atoms_Å": {"N": [2.04, 2.29, 2.3], "Al": [2.23, 2.48, 2.48]}, "largest_move_of_a_host_atom_Å": 1.08, "the_cell's_moment_μB": 0, "highest_filled_orbital": {"eV": 0.25, "percent_on_the_guest": 25}, "lowest_empty_orbital": {"eV": 4.82, "percent_on_the_guest": 23}}, "-1": {"nearest_atoms_Å": {"N": [2.01, 2.07], "Ga": [2.28], "Al": [2.51]}, "largest_move_of_a_host_atom_Å": 1.15, "the_cell's_moment_μB": 0, "highest_filled_orbital": {"eV": 2.77, "percent_on_the_guest": 6}, "lowest_empty_orbital": {"eV": 4.88, "percent_on_the_guest": 27}}}}, "HSE06": {"moments_and_shares": "Hirshfeld's and Voronoi's, in our DFT code", "by_charge": {"+2": {"nearest_atoms_Å": {"N": [2.04, 2.28, 2.28, 2.42, 2.43], "Al": [2.3, 2.5, 2.5, 2.51, 2.51]}, "largest_move_of_a_host_atom_Å": 1.05, "the_cell's_moment_μB": 1, "moment_on_the_guest_μB": 0.15, "highest_filled_orbital": {"eV": 0.06, "percent_on_the_guest": 18}, "lowest_empty_orbital": {"eV": 1.37, "percent_on_the_guest": 16}}, "+1": {"nearest_atoms_Å": {"N": [2.03, 2.28, 2.29], "Al": [2.25, 2.48, 2.48]}, "largest_move_of_a_host_atom_Å": 1.1, "the_cell's_moment_μB": 0, "highest_filled_orbital": {"eV": 0.23, "percent_on_the_guest": 16}, "lowest_empty_orbital": {"eV": 5.7, "percent_on_the_guest": 11}}, "-1": {"nearest_atoms_Å": {"N": [2.0, 2.07], "Ga": [2.29], "Al": [2.51]}, "largest_move_of_a_host_atom_Å": 1.16, "the_cell's_moment_μB": 0, "highest_filled_orbital": {"eV": 3.02, "percent_on_the_guest": 4}, "lowest_empty_orbital": {"eV": 5.68, "percent_on_the_guest": 17}}}}, "DD-RSH-CAM": {"moments_and_shares": "Hirshfeld's and Voronoi's, in our DFT code", "by_charge": {"+2": {"nearest_atoms_Å": {"N": [2.06, 2.28, 2.28, 2.42, 2.42], "Al": [2.3, 2.49, 2.49, 2.5, 2.5]}, "largest_move_of_a_host_atom_Å": 1.05, "the_cell's_moment_μB": 1, "moment_on_the_guest_μB": 0.12, "highest_filled_orbital": {"eV": -0.03, "percent_on_the_guest": 15}, "lowest_empty_orbital": {"eV": 2.52, "percent_on_the_guest": 14}}, "+1": {"nearest_atoms_Å": {"N": [2.05, 2.29, 2.29, 2.54, 2.54], "Al": [2.24, 2.48, 2.48]}, "largest_move_of_a_host_atom_Å": 1.09, "the_cell's_moment_μB": 0, "highest_filled_orbital": {"eV": 0.22, "percent_on_the_guest": 14}, "lowest_empty_orbital": {"eV": 6.57, "percent_on_the_guest": 10}}, "-1": {"nearest_atoms_Å": {"N": [2.0, 2.07], "Ga": [2.29], "Al": [2.51]}, "largest_move_of_a_host_atom_Å": 1.16, "the_cell's_moment_μB": 0, "highest_filled_orbital": {"eV": 3.26, "percent_on_the_guest": 4}, "lowest_empty_orbital": {"eV": 6.64, "percent_on_the_guest": 16}}}}}, "structure": {"host": {"relaxed_in": "r²SCAN", "relaxed_by": "our DFT code", "cell": {"a": 10.019, "b": 6.231, "c": 7.364, "beta": 132.87}, "sites": [["Ga", "2a", 0, 0, 0], ["Al", "2a", 0.0854, 0, 0.6667], ["Al", "2a", 0.5012, 0, 0.0005], ["Al", "2a", 0.5827, 0, 0.666], ["Al", "4b", 0.2511, 0.2502, 0.5008], ["Al", "4b", 0.3348, 0.2494, 0.1681], ["N", "2a", 0.3109, 0, 0.0007], ["N", "2a", 0.3929, 0, 0.6667], ["N", "2a", 0.8052, 0, 1], ["N", "2a", 0.8928, 0, 0.6602], ["N", "4b", 0.0613, 0.2506, 0.5008], ["N", "4b", 0.1471, 0.2548, 0.1709]], "starting_structure": "an ordered model of a disordered alloy, made by putting other elements into a structure from the Materials Project or the Crystallography Open Database and relaxing it with the learned potential PET-OMat"}, "defect_in_r²SCAN": {"supercell_vectors_Å": [[-5.009, -6.231, -5.396], [5.009, -6.231, 5.396], [-5.01, -6.231, 5.398]], "the_16_nearest_atoms_from_the_guest_by_charge_Å": {"+2": [["N", -1.69, 0.0, -1.15], ["Al", 1.93, 0.0, -1.21], ["N", 1.65, 1.58, -0.16], ["N", 1.65, -1.58, -0.16], ["N", -1.02, -1.56, 1.58], ["N", -1.02, 1.56, 1.58], ["Al", -1.84, -1.67, -0.18], ["Al", -1.84, 1.68, -0.18], ["Al", 0.97, -1.62, 1.66], ["Al", 0.97, 1.62, 1.66], ["N", 1.51, 0.0, 2.46], ["Al", -1.64, 0.0, 2.51], ["N", 1.61, 0.0, -2.99], ["Ga", 0.89, -3.1, -1.1], ["Ga", 0.89, 3.1, -1.1], ["N", -1.07, -3.09, -1.1]], "+1": [["N", -1.79, -0.01, -0.97], ["Al", 1.97, -0.01, -1.05], ["N", 1.67, 1.57, 0.02], ["N", 1.67, -1.58, 0.02], ["Al", -1.86, 1.64, -0.02], ["Al", -1.85, -1.65, -0.02], ["N", -1.04, 1.55, 1.75], ["N", -1.04, -1.56, 1.75], ["Al", 0.94, 1.58, 1.8], ["Al", 0.94, -1.6, 1.8], ["N", 1.5, -0.01, 2.64], ["Al", -1.64, -0.01, 2.67], ["N", 1.64, -0.01, -2.83], ["Al", -1.73, -0.01, -2.8], ["Ga", 0.88, 3.08, -0.93], ["Ga", 0.88, -3.09, -0.93]], "-1": [["N", -0.02, -0.92, -1.78], ["N", 0.15, 1.23, 1.66], ["Ga", -1.4, -1.09, 1.43], ["Al", 1.85, -0.92, -1.43], ["Al", -0.76, 2.36, 0.51], ["Al", 1.92, 0.77, 1.46], ["Al", -0.79, 0.68, -2.32], ["N", 2.37, -0.88, 0.48], ["N", -0.2, 2.27, -1.35], ["N", -0.16, -2.62, 1.48], ["Al", 1.72, 2.22, -1.33], ["N", -3.08, -1.0, 0.46], ["Al", 1.7, -2.42, 1.39], ["Al", -0.82, 0.63, 3.13], ["N", 2.36, 2.28, 0.42], ["N", 2.37, 0.7, -2.26]]}}}, "notes": {"on all the methods": ["Charges from +3 to −3 were calculated, in a supercell of 64 atoms whose images lie 9.6 Å apart. There, at one mean-value k-point, away from Γ, VASP relaxed 237 defect structures with PBEsol, and then, with r²SCAN, the best at each charge that the defect held. A relaxation stops, often at its first step in the second functional, once it is predicted to gain under 4 meV more in the first or 8 meV in the second (16 after its first step), and that gain is counted. One that runs out of steps may have up to 50 meV left. The size correction (after Kumagai and Oba) uses a static permittivity of 8.0 to 9.3 by axis. Of the structures in PBEsol, 144 began from random places, at charges of +3, +2, +1, 0, −1 and −2. An earlier best structure at each such charge was also relaxed further in PBEsol, towards a tolerance of 0.2 meV. Where PBEsol left other forms near the best there, the lowest few were relaxed in r²SCAN too. Last, seven in PBEsol began from the best structure of a nearby charge. That stage, with its finds carried to nearby charges, lowered the first supercell's own state by 0.07 eV at 0. Since the first supercell's size can decide between close structures, three more of them, at charges of +2 and +1, were relaxed in r²SCAN in a larger one too. No clearly lower state came of that.", "Only its likeliest places and some random ones were calculated, so a lower one may have been missed.", "A guest that takes a host atom's site, and leaves that atom between the others, can count as this defect too, but the search often misses such forms. The values aren't compared with those of the two as separate defects, which may cost less.", "Only the nearest neighbours are listed, so longer bonds may be left out.", "Every value leaves out spin–orbit coupling, which in r²SCAN hardly changes the host's gap.", "The host was relaxed with its symmetry kept. On a coarser k-mesh that both codes took, VASP's gap with the supercell's PAW files differs from our DFT code's in HSE06 by −0.008 eV (−0.2%), and in DD-RSH-CAM by −0.045 eV (−0.7%). The conduction-band bottom is set by our DFT code's gap, so depths below it from VASP's cells would change by as much against VASP's own.", "DD-RSH-CAM's share of exact exchange comes from the electronic permittivity in r²SCAN, and wasn't made self-consistent. Fitted to the screening in the random-phase approximation on r²SCAN's bands, its inverse range is 1.44 Å⁻¹.", "The search can still miss a lower structure. In 91 settled defects of a random sample, twelve further random starting structures at each charge that they held lowered the least energy at some Fermi level by over 0.1 eV in 11, in r²SCAN's first supercell. The median of those falls was 0.4 eV (17% of the gap), and the largest 1.9 eV. Counting unstable charges too, 27 of 424 states fell by over 0.1 eV. This record's search had one more round than was tested there, and how often that still misses a structure wasn't measured.", "At a charge of 0, the search's last stage replaced its earlier state, for a gain of under 0.5 eV. That earlier state could still be the lower in a larger supercell or a hybrid.", "To scale any error here, 0.1 eV is 1.9% of this crystal's gap in HSE06. The tests and other runs of ours that the methods' notes cite mostly used earlier builds of the programs."], "on r²SCAN": ["Aligned by the mean electrostatic potential, HSE06's valence-band top lies 0.63 eV below r²SCAN's, and its conduction-band bottom 0.11 eV above r²SCAN's, whose gap is 4.48 eV with the supercell's settings. Unless it is said below, a deep level stays put while those edges move, so its depth changes by that edge's shift.", "With r²SCAN, VASP also relaxed the states that are stable or nearly so in a larger supercell, of 128 atoms whose images lie 11.8 Å apart, and corrected them likewise. That changed their energies by 0.00 eV at +3, +0.04 eV at +2, +0.31 eV at +1, +0.42 eV at 0, +0.47 eV at 0 with the electron trapped and +0.12 eV at −1. The results include those changes, while the structures are the first cell's. Any other charge takes the change of the nearest one that was repeated without a trapped carrier. Counting from the valence-band top, the first cell alone gave (+2/+1) at 0.40 eV; (+1/0) at 4.42 eV; (0/−1) at 4.59 eV. A still larger cell might move (+2/+1) and the formation energy by up to as much again, either way.", "The level (+1/−1) takes more than one electron at once (negative U), and there the charge 0 lies 0.17 eV higher with its electron self-trapped (and its self-interaction taken out).", "At a charge of +1, it has 3 N at 2.04 to 2.30 Å and 3 Al at 2.23 to 2.48 Å, and one Al atom has moved 1.1 Å away from it. At a charge of +2, with one unpaired electron and 60% of the atoms' spin on one N and one Ag, it has 5 N at 2.05 to 2.44 Å and 3 Al at 2.28 to 2.50 Å, and one Al atom has moved 1.0 Å away from it. At a charge of −1, it has 2 N at 2.01 to 2.07 Å and 1 Ga at 2.28 Å, and one Ga atom has moved 1.1 Å away from it.", "At a charge of +2 the defect can capture an electron from the conduction-band bottom, which frees 4.57 eV. The atoms then move, by 2.2 amu^½ Å in mass-weighted distance, and give 0.53 eV to phonons, so the emission peaks at 4.03 eV. That relaxation includes its change of −0.03 eV from the first supercell to the larger one in r²SCAN, since that cell changed the two charges' energies unequally. Of the first supercell's 0.56 eV, 0.21 eV is the correction for the cell's size, mostly for the ions' polarisation beyond it. The motion and its forces are only those within the cell. By the forces that set off that motion, the phonons' mean energy is 69 meV, and so the Huang–Rhys factor is 7.7. That makes the band 0.45 eV wide at half its height in the cold, and 0.48 eV at 300 K. The two states' parabolas cross 7.7 eV up, which is the classical barrier to capture without light. Any error in HSE06's gap passes into these energies. Stiff modes rule the phonons' mean energy, so the Huang–Rhys factor is a lower bound. This isn't the light of a transition within Ag's own d or f shells, which wasn't calculated. In our tests of an earlier version of this method in GaN, emission peaks were 0.15 to 0.9 eV too low, or 4 to 26% of its gap.", "Where Ag has a partly filled d or f shell, its levels are less sure, since r²SCAN misplaces such a shell.", "With the Fermi level at the valence-band top, the formation energy is 9.62 eV at a charge of 0. By these runs that charge is never stable.", "The size correction reaches 3.1 eV in the first supercell, so the energy at a charge of +3 and +2 is less sure. HSE06 often makes so wide a gap too narrow, by a few tenths of an eV or, in the widest, by over 2 eV, so levels may lie further from one edge or both than is given, and one just inside the true gap may be missed. The edges' error also passes into the formation energies of charged states, and of those with a shallow or localised carrier.", "The chemical potentials rest on energies at 0 K in r²SCAN, by our DFT code, of the elements, the host and any competing phases, each relaxed within its symmetry and searched for lower magnetic states in small cells. Those phases were picked from lists of known and predicted crystals by earlier calculations and learned potentials' estimates, so one may have been missed. Unmeasured cells that seem to be only the host with a little of the guest weren't counted."], "on HSE06": ["Our DFT code then relaxed the perfect cell and eight of the defect's structures in HSE06, on the same lattice. The perfect cell's atoms moved by up to 0.01 Å, which gained 0.01 eV, and the defect's structures were given the same moves beforehand. The valence-band top and the gap of 5.23 eV are HSE06's by our DFT code for the crystal's own cell, whose atoms were relaxed likewise, but on a k-mesh and with its symmetry kept. That hardly changed the gap.", "At each structure's end our DFT code searched for a lower electronic state, with the net spin free. The atoms were held in that search, so it can miss a state that is lower only once they have moved. For the states that count it found none more than 0.03 eV lower.", "With r²SCAN, VASP also relaxed the states that are stable or nearly so in a larger supercell, of 128 atoms whose images lie 11.8 Å apart, and corrected them likewise. That changed their energies by 0.00 eV at +3, +0.04 eV at +2, +0.31 eV at +1, +0.47 eV at 0 and +0.12 eV at −1. HSE06 wasn't run in that cell, and its energies at those charges are given the same changes. A still larger cell might move a level by up to as much again, either way. Any other charge takes the change of the nearest one that was repeated without a trapped carrier. Where its own electron is spread and not trapped, that state takes the change of the one without it.", "As the Fermi level rises through the gap, the defect's charge goes from +2 to +1, then −1. (+2/+1) lies 0.42 eV above the valence-band top and 4.81 eV below the conduction-band bottom. (+1/−1) lies 4.44 eV above the valence-band top and 0.79 eV below the conduction-band bottom. It takes more than one electron at once (negative U), and there the charge 0 lies 0.57 eV higher.", "Counting from the valence-band top, the study from r²SCAN's energies, in the same gap, has (+2/+1) at 0.66 eV; (+1/−1) at 4.41 eV.", "At a charge of +1, it has 3 N at 2.03 to 2.29 Å and 2 Al at 2.25 to 2.48 Å, and one Al atom has moved 1.1 Å away from it. At a charge of +2, with one unpaired electron and 44% of the atoms' spin on one N, it has 5 N at 2.04 to 2.43 Å and 1 Al at 2.30 Å, and one Al atom has moved 1.0 Å away from it. At a charge of −1, it has 2 N at 2.00 to 2.07 Å and 1 Ga at 2.29 Å, and one Ga atom has moved 1.2 Å away from it.", "At a charge of −3 it can rearrange, but the best such structure that was found misses being stable by 0.55 eV where it comes nearest: it has 2 N at 2.08 to 2.13 Å, 1 Ga at 2.24 Å and 2 Al at 2.46 Å, and one Ga atom has moved 0.9 Å away from it.", "The defect's own relaxation in HSE06 gained 0.03 eV at +3, 0.02 eV at +2, 0.01 eV at +1, 0.02 eV at 0, 0.02 eV at −1, 0.03 eV at −2 and 0.02 eV at −3.", "At a charge of +2 the defect can capture an electron from the conduction-band bottom, which frees 4.81 eV. The atoms then move, by 2.3 amu^½ Å in mass-weighted distance, and give 0.63 eV to phonons, so the emission peaks at 4.18 eV. Of that relaxation, 0.21 eV is the correction for the cell's size, mostly for the ions' polarisation beyond it. The motion and its forces are only those within the cell. By the forces that set off that motion, the phonons' mean energy is 72 meV, and so the Huang–Rhys factor is 8.8. That makes the band 0.50 eV wide at half its height in the cold, and 0.53 eV at 300 K. The two states' parabolas cross 7.0 eV up, which is the classical barrier to capture without light. Any error in HSE06's gap passes into these energies. Stiff modes rule the phonons' mean energy, so the Huang–Rhys factor is a lower bound. This isn't the light of a transition within Ag's own d or f shells, which wasn't calculated. This hybrid's light, as it's calculated here, wasn't checked against measurement.", "Where Ag has a partly filled d or f shell, its levels are less sure, since its starting structures and spins come from semilocal functionals, and a hybrid too can misplace such a shell.", "HSE06 often makes so wide a gap too narrow, by a few tenths of an eV or, in the widest, by over 2 eV, so levels may lie further from one edge or both than is given, and one just inside the true gap may be missed.", "The search can miss holes that are trapped on separate anions, and the hybrid was given a further start for them only where its notes say so, on one choice of atoms. So a state with several holes may lie lower than any here, by some tenths of an eV or more, which would move or add levels on the valence band's side.", "At a charge of 0 the larger supercell changed the energy by far more than is usual, so the two cells may have relaxed to different structures, and the energies and levels there are less sure."], "on DD-RSH-CAM": ["Our DFT code then relaxed the perfect cell and nine of the defect's structures in DD-RSH-CAM, on the same lattice. The perfect cell's atoms moved by up to 0.01 Å, which gained 0.00 eV, and the defect's structures were given the same moves beforehand. The valence-band top and the gap of 5.99 eV are DD-RSH-CAM's by our DFT code for the crystal's own cell, whose atoms were relaxed likewise, but on a k-mesh and with its symmetry kept. That hardly changed the gap. DD-RSH-CAM's share of exact exchange falls from 100% at short range to 23% at long range, which is the inverse of the crystal's electronic permittivity, and is half way between at 0.3 Å.", "At each structure's end our DFT code searched for a lower electronic state, with the net spin free. The atoms were held in that search, so it can miss a state that is lower only once they have moved. For the states that count it found none more than 0.03 eV lower.", "With r²SCAN, VASP also relaxed the states that are stable or nearly so in a larger supercell, of 128 atoms whose images lie 11.8 Å apart, and corrected them likewise. That changed their energies by 0.00 eV at +3, +0.04 eV at +2, +0.31 eV at +1, +0.47 eV at 0 and +0.12 eV at −1. DD-RSH-CAM wasn't run in that cell, and its energies at those charges are given the same changes. A still larger cell might move a level by up to as much again, either way. Any other charge takes the change of the nearest one that was repeated without a trapped carrier. Where its own electron is spread and not trapped, that state takes the change of the one without it.", "As the Fermi level rises through the gap, the defect's charge goes from +2 to +1, then −1. (+2/+1) lies 0.95 eV above the valence-band top and 5.03 eV below the conduction-band bottom. (+1/−1) lies 5.19 eV above the valence-band top and 0.79 eV below the conduction-band bottom. It takes more than one electron at once (negative U), and there the charge 0 lies 0.44 eV higher.", "Counting from the valence-band top, the study from r²SCAN's energies, in HSE06's gap of 5.2 eV, has (+2/+1) at 0.66 eV; (+1/−1) at 4.41 eV. That puts (+2/+1) 4.57 eV and (+1/−1) 0.82 eV below HSE06's conduction-band bottom.", "At a charge of +1, it has 3 N at 2.05 to 2.29 Å and 3 Al at 2.24 to 2.48 Å, and one Al atom has moved 1.1 Å away from it. At a charge of +2, with one unpaired electron and 53% of the atoms' spin on one N, it has 5 N at 2.06 to 2.42 Å and 5 Al at 2.30 to 2.50 Å, and one Al atom has moved 1.0 Å away from it. At a charge of −1, it has 2 N at 2.00 to 2.07 Å and 1 Ga at 2.29 Å, and one Ga atom has moved 1.2 Å away from it.", "At a charge of −3 it can rearrange, but the best such structure that was found misses being stable by 0.32 eV where it comes nearest: it has 2 N at 2.08 to 2.13 Å, 1 Ga at 2.24 Å and 2 Al at 2.46 Å, and one Ga atom has moved 0.9 Å away from it.", "The defect's own relaxation in DD-RSH-CAM gained 0.04 eV at +3, 0.03 eV at +2, 0.02 eV at +1, 0.03 eV at 0, 0.03 eV at −1, 0.05 eV at −2 and 0.03 eV at −3.", "The following capture's numbers are only for information, and aren't settled, since one of its two states isn't counted as stable. At a charge of −1 the defect can capture a hole from the valence-band top, which frees 4.75 eV. Its luminescence isn't settled, since the larger supercell changed its two charges' energies unequally, and gave no relaxation energy that applies to it, so these numbers are only for information. The atoms then rearrange, by 26.5 amu^½ Å in mass-weighted distance, and give 1.31 eV to phonons, so the emission peaks at 3.44 eV. Of that relaxation, 0.23 eV is the correction for the cell's size, mostly for the ions' polarisation beyond it. The motion and its forces are only those within the cell. An atom moves by 1.5 Å or more, even to the nearest copy of the final structure. Any error in DD-RSH-CAM's gap passes into these energies. So this capture's relaxation probably includes a step from one well to another, which one pair of parabolas doesn't describe, and no phonon energy, Huang–Rhys factor, barrier or width is given. This capture is at the level (0/−1), 4.75 eV above the valence-band top and 1.24 eV below the conduction-band bottom. That isn't among the levels above, since the state at a charge of 0 misses being stable by 0.44 eV where it comes nearest. In that state, with one unpaired electron and 45% of the atoms' spin on one Ag and two N, it has 2 N at 2.07 to 2.44 Å and 3 Al at 2.24 to 2.45 Å, and one Al atom has moved 1.0 Å away from it.", "Where Ag has a partly filled d or f shell, its levels are less sure, since its starting structures and spins come from semilocal functionals, and a hybrid too can misplace such a shell.", "The search can miss holes that are trapped on separate anions, and the hybrid was given a further start for them only where its notes say so, on one choice of atoms. So a state with several holes may lie lower than any here, by some tenths of an eV or more, which would move or add levels on the valence band's side.", "At a charge of 0 the larger supercell changed the energy by far more than is usual, so the two cells may have relaxed to different structures, and the energies and levels there are less sure."]}, "run_times": ["HSE06 single point, with a search for lower states, in our DFT code, 2 runs (64 to 65 atoms): 96 to 99 s each on 8 vCPUs (AMD EPYC, Intel Xeon).", "HSE06 relaxation, with a search for lower states, in our DFT code, 9 runs (64 to 65 atoms): 53 to 1,036 s each on 8 vCPUs (AMD EPYC, Intel Xeon).", "HSE06 band edges of the host in our DFT code (16 atoms): 16 s on 16 vCPUs (AMD EPYC).", "HSE06 relaxation of the host's own cell in our DFT code (16 atoms): 155 s on 8 vCPUs (Intel Xeon).", "HSE06 band edges of the host in our DFT code (16 atoms): 84 s on 8 vCPUs (Intel Xeon).", "DD-RSH-CAM single point, with a search for lower states, in our DFT code, 2 runs (64 to 65 atoms): 124 to 844 s each on 8 vCPUs (AMD EPYC, Intel Xeon).", "DD-RSH-CAM relaxation, with a search for lower states, in our DFT code, 11 runs (64 to 65 atoms): 70 to 1,378 s each on 8 vCPUs (AMD EPYC, Intel Xeon).", "DD-RSH-CAM band edges of the host in our DFT code (16 atoms): 28 s on 16 vCPUs (AMD EPYC).", "DD-RSH-CAM relaxation of the host's own cell in our DFT code (16 atoms): 94 s on 8 vCPUs (AMD EPYC).", "DD-RSH-CAM band edges of the host in our DFT code (16 atoms): 79 s on 8 vCPUs (AMD EPYC).", "HSE06 single point of a reference in our DFT code (1 atoms): 20 s on 8 vCPUs (AMD EPYC).", "r²SCAN single point, with a search for lower states, in our DFT code, 4 runs (64 to 65 atoms): 20 to 109 s each on 8 vCPUs (AMD EPYC, Intel Xeon).", "r²SCAN single point of a reference in our DFT code (1 atoms): 7 s on 8 vCPUs (AMD EPYC).", "G₀W₀ of the host in our DFT code (16 atoms): 24 s on 16 vCPUs (AMD EPYC).", "G₀W₀ of a doped supercell in our DFT code, 2 runs (65 atoms): 82 to 114 s each on 16 vCPUs (AMD EPYC, Intel Xeon)."]}